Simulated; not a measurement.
{"formula": "Co3O4", "space_group": "Fd-3m", "property": "the elastic constants, and the bulk, shear and Young's moduli", "method": {"name": "small strains, starting from the crystal as relaxed in AM05", "program": "VASP 6.6.1", "run_in": "AM05", "as_run": ["VASP strained the relaxed crystal, in AM05."], "in_general": "The cell is strained slightly along each independent direction, its atoms are relaxed, and the elastic constants are read from the stresses, in the ground state's own method and magnetic order. The moduli are Hill's means for a dense polycrystal at 0 K. They say how a perfect crystal gives at first, and nothing of when it yields or breaks. Our DFT code, VASP or ABINIT gives the forces and stresses, and our own scripts fit the constants to them. Outside our DFT code they also relax the atoms, and they correct VASP's stress for its cutoff."}, "notes": ["VASP strained the relaxed crystal, in AM05."], "structure": {"origin_choice": 2, "cell": {"a": 7.983}, "sites": [["Co", "8a", 0.125, 0.125, 0.125], ["Co", "16d", 0.5, 0.5, 0.5], ["O", "32e", 0.2623, 0.2623, 0.2623]], "relaxed_in": "AM05", "starting_structure": "a measured one from the Crystallography Open Database"}, "values": {"bulk_modulus_in_GPa": 226, "shear_modulus_in_GPa": 81, "Young's_modulus_in_GPa": 218}, "notes_on_the_results": {"notes": ["Elastic constants in GPa (atoms relaxed under strains of about 1%): C₁₁ = 328, C₁₂ = 174, C₄₄ = 84.9.", "A polycrystal, by Hill's mean: bulk modulus 226 GPa, shear modulus 81.5 GPa, Young's modulus 218 GPa, Poisson's ratio 0.34."]}, "run_times": {"this_calculation": ["The learned potential PET-OMat, finite-difference Hessian to precondition DFT's relaxation, 3 runs (14 atoms): 11 to 12 s each on 4 vCPUs (AMD EPYC), summing to 34 s.", "VASP, AM05 relaxation in a fixed cell for the elastic constants, 3 runs (14 atoms, 10×10×10 k-mesh, spin-polarised): from 5.3 min (2 steps) to 63 min (5 steps) on 16 vCPUs, summing to 1.9 h.", "Together these used 30 vCPU-hours."]}}